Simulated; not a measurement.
{"material": "P6/mmm YSi₂(11-20) on Pm-3m NiAl(110)", "family": "joints between two conductors", "design": {"substrate": "NiAl", "film": "YSi2 P6/mmm", "fit": 1}, "method": "One abrupt interface between two stoichiometric slabs in vacuum, at 0 K, with the film strained to the substrate. Indices are on the axes of each space group's standard setting. Each crystal was relaxed beforehand in r²SCAN+rVV10 in VASP. The learned potential PET-MAD ranked its faces and endings, and with D3 chose the arrangement, and but for magnetic metals and some other magnets set the film's thinning and inner displacements and each slab's far face, which DFT holds as they are. r²SCAN+rVV10 in our DFT code (PAW, 480 eV, dipole correction) relaxed up to 6 Å on each side of the interface, and the same atoms of each slab alone, for up to three pairs of endings. The values are those of the pair with the highest work of separation less the cost of its two cuts, which is the potential's less what the bare slabs gain in DFT.", "check_against_measurements": {"summary": "The works were compared with published values for 30 pairs. The 6 pairs of solid elements, whose values rest on estimated surface energies, were 0.27 J/m² off (root mean square), but the 24 of a metal on a carbide, nitride or boride, mostly measured as liquid drops and then raised by 28% (the median by which the solid metals' calculated surface energies exceed their liquids' measured surface tensions), were 1.3 J/m² too high on average, and their differences hardly beat predicting none (1.15 against 1.26 J/m²). The work functions of 41 faces, nearly all of elements, were 0.31 eV off, and 0.11 eV too low on average. Works between other compounds, and the distance, are unchecked. About a fifth of the library was added after this comparison: most of its magnets, ordered alloys and semimetals, every crystal of over 24 atoms, and those with Pr, Nd or a noble gas.", "properties": {"work of separation": {"bar": "missed, with an error in a change of 1.18 J/m², against a bar of 0.45 and 1.44 for predicting no change", "least_change_taken_as_resolved": "1.45 J/m²"}, "contact potential": {"bar": "missed, with an error in a change of 0.41 eV, against a bar of 0.30 and 0.82 for predicting no change", "least_change_taken_as_resolved": "0.45 eV"}}}, "warnings": ["Nothing tests whether the two crystals would react, or whether this interface could be grown. Other faces, endings or oxygen contents can give very different values."], "substrate": {"formula": "NiAl", "space_group": "Pm-3m", "lattice_lengths_A": [2.857, 2.857, 2.857], "face": "(110)", "cells_in_the_ending": 1, "outer_planes_before_relaxing": "NiAl, NiAl at 2.0 Å", "bare_work_function_eV": 4.91}, "film": {"formula": "YSi2", "space_group": "P6/mmm", "lattice_lengths_A": [4.067, 4.067, 3.975], "face": "(11-20)", "cells_in_the_ending": 1, "outer_planes_before_relaxing": "YSi₂, YSi₂ at 2.0 Å", "note": "The lattice lengths are the unstrained crystal's, and the bare levels the strained film's.", "bare_work_function_eV": 3.8}, "fit": "2 cells of YSi₂(11-20) on 5 of NiAl(110), with [0001] along [1-10], in 57.7 Å² and 96 atoms; the film is strained by +1.7% and +1.4% in the plane and −1.5% along its normal", "values": {"work_of_separation_J_per_m2": 2.17, "shortest_distance_across_A": 2.24, "contact_potential_eV": -1.11}, "standard_errors": {}, "definitions": {"work_of_separation_J_per_m2": "The energy to part the interface into two relaxed slabs, with the film still strained.", "shortest_distance_across_A": "The shortest distance between an atom of the substrate and one of the film.", "contact_potential_eV": "The film's work function less the substrate's, on the bare faces that join."}, "search": ["the learned potential PET-MAD, with D3's dispersion, relaxed 32 placings, and has a work of separation of 2.37 J/m² for this one", "NiAl ends, before relaxing and in one cell of its face, in NiAl, NiAl at 2.0 Å", "YSi₂ ends, before relaxing and in one cell of its face, in YSi₂, YSi₂ at 2.0 Å"], "other_endings": [], "bonding": "shortest distance across 2.24 Å (Si–Ni, the film's atom first); contacts within 1.17 times their covalent radii and 0.7 Å of both atoms' shortest: Si–Ni 13.9 per nm² at 2.24–2.51 Å, Si–Al 6.9 per nm² at 2.70 Å, Y–Al 5.2 per nm² at 2.78–2.99 Å, Y–Ni 3.5 per nm² at 3.10 Å", "structure": {"cell_A": [[0.0, 4.041, 0.0], [-14.286, 0.0, 0.0], [0.0, 0.0, 35.84]], "symbols": "Ni Al Ni Al Ni Al Ni Al Ni Al Ni Al Ni Al Ni Al Ni Al Ni Al Ni Al Ni Al Ni Al Ni Al Ni Al Ni Al Ni Al Ni Al Ni Al Ni Al Ni Al Ni Al Ni Al Ni Al Ni Al Ni Al Ni Al Ni Al Ni Al Ni Al Y Si Si Y Si Si Y Si Si Y Si Si Y Si Si Y Si Si Y Si Si Y Si Si Y Si Si Y Si Si Y Si Si Y Si Si", "substrate_atoms": 60, "positions_from_the_learned_potential_A": [[-11.43, 2.02, 6.88], [-10.0, 0.0, 6.74], [-11.43, 4.04, 8.85], [-10.0, 2.02, 8.8], [-11.43, 2.02, 10.82], [-10.0, 4.04, 10.83], [-11.44, 0.0, 12.8], [-10.0, 2.02, 12.79], [-11.46, 2.02, 14.72], [-10.0, 0.0, 14.77], [-11.31, 4.04, 16.97], [-10.0, 2.02, 16.51], [-8.57, 2.02, 6.88], [-7.14, 0.0, 6.74], [-8.57, 4.04, 8.85], [-7.14, 2.02, 8.8], [-8.57, 2.02, 10.82], [-7.14, 4.04, 10.83], [-8.56, 0.0, 12.8], [-7.1, 2.02, 12.81], [-8.53, 2.02, 14.72], [-7.2, 0.0, 14.81], [-8.69, 0.0, 16.98], [-7.29, 2.02, 16.94], [-5.71, 2.02, 6.88], [-4.29, 0.0, 6.74], [-5.72, 4.04, 8.85], [-4.29, 2.02, 8.8], [-5.71, 2.02, 10.82], [-4.29, 4.04, 10.83], [-5.67, 4.04, 12.85], [-4.27, 2.02, 12.9], [-5.76, 2.02, 14.94], [-4.28, 4.04, 14.94], [-5.93, 0.0, 16.78], [-4.41, 2.02, 16.94], [-2.86, 2.02, 6.88], [-1.43, 0.0, 6.74], [-2.86, 4.04, 8.85], [-1.43, 2.02, 8.8], [-2.86, 2.02, 10.82], [-1.43, 4.04, 10.83], [-2.86, 0.0, 12.89], [-1.44, 2.02, 12.9], [-2.86, 2.02, 15.01], [-1.44, 0.0, 14.94], [-2.85, 4.03, 17.15], [-1.3, 2.02, 16.94], [-14.29, 2.02, 6.88], [-12.86, 0.0, 6.74], [-0.0, 4.04, 8.85], [-12.86, 2.02, 8.8], [-14.29, 2.02, 10.82], [-12.86, 4.04, 10.83], [-0.04, 4.04, 12.86], [-12.9, 2.02, 12.81], [-14.24, 2.02, 14.94], [-12.8, 0.0, 14.81], [-14.07, 0.01, 16.78], [-12.71, 2.02, 16.94], [-6.43, 2.01, 28.82], [-8.76, 4.03, 29.1], [-4.1, 4.02, 29.1], [-10.0, 2.01, 27.08], [-5.21, 4.03, 27.03], [-7.64, 4.03, 27.03], [-6.43, 2.01, 25.03], [-8.83, 4.03, 25.04], [-4.02, 4.03, 25.04], [-10.0, 2.01, 23.03], [-5.28, 4.03, 23.08], [-7.62, 4.03, 23.03], [-6.4, 2.01, 21.02], [-8.75, 4.03, 20.99], [-4.08, 4.03, 21.1], [-9.98, 2.01, 19.28], [-4.85, 4.03, 18.76], [-7.39, 4.03, 18.85], [-13.57, 2.01, 28.82], [-1.61, 4.03, 29.1], [-11.24, 4.02, 29.1], [-2.86, 2.01, 27.08], [-12.35, 4.03, 27.03], [-0.5, 4.03, 27.03], [-13.57, 2.01, 25.03], [-1.69, 4.03, 25.04], [-11.17, 4.03, 25.04], [-2.85, 2.01, 23.1], [-12.37, 4.03, 23.02], [-0.43, 4.04, 23.08], [-13.6, 2.01, 21.02], [-1.63, 4.03, 21.1], [-11.24, 4.03, 20.98], [-2.85, 2.01, 19.51], [-12.61, 0.01, 18.84], [-0.86, 4.02, 18.76]], "relaxed_positions_A": [[-11.43, 2.02, 6.88], [-10.0, 0.0, 6.74], [-11.43, 4.04, 8.85], [-10.0, 2.02, 8.8], [-11.43, 2.02, 10.82], [-10.0, 4.04, 10.83], [-11.45, -0.0, 12.79], [-10.0, 2.02, 12.81], [-11.47, 2.02, 14.75], [-10.0, -0.0, 14.78], [-11.31, 4.04, 16.96], [-10.0, 2.02, 16.54], [-8.57, 2.02, 6.88], [-7.14, 0.0, 6.74], [-8.57, 4.04, 8.85], [-7.14, 2.02, 8.8], [-8.57, 2.02, 10.82], [-7.14, 4.04, 10.83], [-8.55, -0.0, 12.79], [-7.1, 2.02, 12.82], [-8.52, 2.02, 14.74], [-7.2, -0.0, 14.81], [-8.68, -0.0, 16.96], [-7.32, 2.02, 16.98], [-5.71, 2.02, 6.88], [-4.29, 0.0, 6.74], [-5.72, 4.04, 8.85], [-4.29, 2.02, 8.8], [-5.71, 2.02, 10.82], [-4.29, 4.04, 10.83], [-5.66, 4.04, 12.87], [-4.27, 2.02, 12.92], [-5.75, 2.02, 14.97], [-4.29, 4.04, 14.97], [-5.98, -0.0, 16.82], [-4.43, 2.02, 16.99], [-2.86, 2.02, 6.88], [-1.43, 0.0, 6.74], [-2.86, 4.04, 8.85], [-1.43, 2.02, 8.8], [-2.86, 2.02, 10.82], [-1.43, 4.04, 10.83], [-2.86, -0.0, 12.89], [-1.45, 2.02, 12.92], [-2.86, 2.02, 15.08], [-1.43, -0.0, 14.96], [-2.85, 4.04, 17.18], [-1.28, 2.02, 16.99], [-14.29, 2.02, 6.88], [-12.86, 0.0, 6.74], [-0.0, 4.04, 8.85], [-12.86, 2.02, 8.8], [-14.29, 2.02, 10.82], [-12.86, 4.04, 10.83], [-0.05, 4.04, 12.87], [-12.9, 2.02, 12.82], [-14.24, 2.02, 14.97], [-12.8, -0.0, 14.81], [-14.02, -0.0, 16.82], [-12.68, 2.02, 16.98], [-6.43, 2.02, 28.81], [-8.75, 4.03, 29.08], [-4.1, 4.03, 29.08], [-10.0, 2.01, 27.06], [-5.21, 4.03, 27.01], [-7.64, 4.04, 27.01], [-6.43, 2.01, 25.01], [-8.83, 4.03, 25.02], [-4.02, 4.04, 25.02], [-10.0, 2.01, 23.03], [-5.28, 4.03, 23.05], [-7.61, 4.04, 23.01], [-6.41, 2.01, 21.03], [-8.76, 4.03, 20.98], [-4.08, 4.04, 21.08], [-10.0, 2.01, 19.32], [-4.82, 4.04, 18.74], [-7.4, 4.03, 18.86], [-13.57, 2.02, 28.81], [-1.61, 4.03, 29.08], [-11.24, 4.03, 29.08], [-2.85, 2.01, 27.06], [-12.35, 4.03, 27.01], [-0.5, 4.04, 27.01], [-13.57, 2.01, 25.01], [-1.69, 4.03, 25.02], [-11.17, 4.04, 25.02], [-2.86, 2.01, 23.09], [-12.39, 4.03, 23.0], [-0.43, 4.04, 23.05], [-13.59, 2.02, 21.03], [-1.63, 4.04, 21.08], [-11.23, 4.04, 20.98], [-2.86, 2.02, 19.53], [-12.6, -0.0, 18.85], [-0.89, 4.04, 18.74]], "largest_force_eV_per_A": 0.017}, "run_times": ["structure search with the learned potential PET-MAD and D3 (96 atoms): 97 s on 16 vCPUs (Intel Xeon).", "r²SCAN+rVV10 relaxation of a slab in our DFT code, 3 runs (36 to 96 atoms): 44 to 141 s each on 16 vCPUs (Intel Xeon).", "r²SCAN+rVV10 single point of a slab in our DFT code, 3 runs (36 to 96 atoms): 14 to 164 s each on 16 vCPUs (AMD EPYC)."]}